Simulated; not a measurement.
{"film": "amorphous InGaZnO₄ of low density (4.75 g/cm³)", "defect": "one H in an oxygen vacancy", "method": "Plane-wave PAW DFT in VASP 6.6.1, with the potentials In_d, Ga_d_GW, Zn, O and H, at 450 eV, in a periodic amorphous cell of about 72 metal atoms, made self-consistent at the one k-point (¼, ¼, ¼). Each run begins with a rough one in PBEsol, which in a charged cell gives a BRMIX warning, as it starts from neutral atoms. Every run is a single point at a structure that r²SCAN relaxed in our DFT code, in a cell that a learned potential had quenched. A defect's structure is a minimum from a search about one site. It needn't be the lowest there, nor its charge the stable one. The cell has one defect for about 100 O, and a uniform background cancels any charge. Its O are matched to the perfect film's by the least movement, which also names any vacant site, and a distance from the defect is from the nearest of that site and its H. r²SCAN and LAK are meta-GGAs, and HSE06 is a screened hybrid. A shift is a core electron's binding energy, as XPS sees it, less its element's mean in the perfect cell. An initial-state shift has no hole, and is that of the depth of r²SCAN's 1s level, for the metals too. A shift with the hole comes from the cost in total energy of taking an electron from one atom's O 1s, In 3d, Ga 2p or Zn 2p shell and out of the cell, while the valence electrons relax, without spin, and the atoms and the other core electrons are held. That cost less the 1s level's depth is set against its mean over eight O, or two atoms of that metal, drawn at random from the perfect cell, and the difference is added to the initial-state shift. A defect's cell is aligned with the perfect one on the levels of the half of the atoms that lie furthest from the defect. The atoms described are any hydroxyl's O, the nearest metal to any H on metal and, where electrons are trapped, the nearby metal or pair of metals whose spheres gain most s electrons in r²SCAN. Beside an H, those must also match the metals that hold the electrons in our DFT code. If that leaves no O or no metal, the most changed one is added, which is that within 4 Å whose 1s level the defect moves most, up or down. In, Ga and Zn count as bonded to O within 2.65, 2.35 and 2.5 Å, and to H within 2.45, 2.2 and 2.25, and H to O within 1.3.", "film's_making": "The film is modelled by 8 cubic, periodic and stoichiometric cells of 168 atoms, with no surface and no hydrogen of their own. A learned potential cooled each from a melt, at 10 K/ps from 1,900 to 700 K, in a swollen box that it then released, which left it less dense, with wider voids. r²SCAN relaxed the cells to zero pressure, though a cube keeps a shear stress of about 1 GPa, and aged them: it put a vacancy (neutral, and +2) or a proton at each O, or a hydride beside each metal atom, relaxed, undid that and relaxed again, and kept any form that was over 0.04 eV lower with no O–O or metal–metal bond. A wider search can still find lower ones. A sputtered or ALD film isn't made so, and its structure may differ.", "known_errors": "An initial-state shift can have the wrong sign beside a defect: in our first 450 or so defects, r²SCAN's hole added 0.4 to 1.0 eV at a hydroxyl, and took 0.3 to 1.0 eV from a metal with trapped electrons, 0.2 ± 0.1 from a hydride's metal and 0.1 ± 0.2 from an O beside a vacancy. Beside a charged defect that was alone, with no free carriers, the shifts would be roughly 0.2 eV higher for each positive charge and lower for each negative one, which can be 100% of them, and that isn't added. The few drawn atoms leave the zero of the shifts with a hole unsure by about 0.04 eV, or 8% of a shift of 0.5 eV. In five defects' cells, a cutoff of 600 eV or four k-points moved r²SCAN's shifts by at most 0.01 eV, or 2% of their mean size. Between gases, such shifts were within about 5% of those of PySCF with all electrons, though each metal had only two or three gases. No larger cell was tried, and no second code has repeated a film.", "lab_check": "Against hydroxyls' measured O 1s shifts in eight crystalline hydroxides and oxyhydroxides, r²SCAN's were 14% (0.16 eV) off on average, mostly too small, which passes our bar of 25%. LAK's and HSE06's were 12% off. In amorphous InGaZnO₄, ZnGa₂O₄ and ZnAl₂O₄, seven separations of O 1s from a metal's line, less the same in that metal's own oxide, were 92% (0.23 eV) off in r²SCAN, which misses that bar, though the sources themselves scatter by 0.1 to 0.3 eV. The shifts of metal–metal bonds in GaSe and InSe had the right sign and were 33% too small, but are too few for a test. No shift at a vacancy or a hydride was checked.", "series": "XPS shifts: single H atoms in oxygen vacancies in amorphous InGaZnO₄ of low density (4.75 g/cm³)", "cell": {"name": "cell 8, site 152", "atoms_with_no_defect": "In24 Ga24 Zn24 O96", "side_Å": 13.98, "film's_density_g/cm³": 4.75}, "charge": "−1", "hydrogen_is": "H on metal", "metals_about_the_vacant_site_in_the_perfect_film": "In2Zn", "atoms_within_4_Å_of_the_defect_or_described_below,_by_their_numbers_in_this_cell,_xyz_in_Å": "the vacant site: 0.41 -0.46 -0.44; H 167: 0.00 0.00 0.00; Zn 52: 1.30 -0.22 1.06; In 21: -1.15 1.27 -0.67; In 11: 2.40 -1.40 -1.05; O 76: 0.23 2.83 -0.19; O 101: 2.70 1.02 0.45; O 86: -2.45 0.79 1.34; O 117: -2.71 -0.23 -1.17; O 123: 1.88 -0.58 -3.04; O 82: 0.85 -0.32 2.88; O 73: -0.80 1.04 -2.94; Ga 37: 0.14 -0.47 -3.62; Ga 26: -3.18 -0.71 0.51; In 12: 1.89 2.96 1.04; O 155: -2.71 -2.50 0.77; O 112: -2.60 2.71 -0.69; O 87: -1.38 -1.49 -3.65; Zn 68: -2.10 0.25 3.23", "about_this_form": ["Its H is bonded as at charge +1, and metals nearby trap the two further electrons. Except in Ga-rich films with no In, such forms nearly always lie over their site's form at +1 in HSE06, even with the Fermi level at the conduction edge."], "atoms": [{"line": "O 1s of atom 86", "is": "the most changed O within 4 Å", "neighbours_(and_how_many_O_each_metal_has)": "Ga at 1.86 Å (4 O), Zn at 1.99 Å (4 O), In at 2.34 Å (6 O), In at 2.44 Å (5 O)", "from_the_defect_Å": 2.9, "in_the_perfect_film": "Ga at 1.86 Å (4 O), Zn at 2.00 Å (3 O), Zn at 2.06 Å (4 O), In at 2.32 Å (6 O)", "moved_from_there_Å": 0.88, "initial-state_shift_in_r²SCAN_eV": -0.48, "of_which_the_change_from_the_perfect_film_eV": -0.34, "shift_with_the_hole_eV": {"r²SCAN": -0.58, "LAK": -0.58, "HSE06": -0.61}}, {"line": "Zn 2p of atom 52", "is": "the nearest metal to an H on metal", "neighbours": "O at 1.88 and 1.98 Å; H at 1.69 Å; nearest metal In at 2.66 Å", "from_the_defect_Å": 1.69, "in_the_perfect_film": "O at 1.84, 1.87 and 2.00 Å; nearest metal Zn at 2.93 Å", "moved_from_there_Å": 1.36, "initial-state_shift_in_r²SCAN_eV": 1.01, "of_which_the_change_from_the_perfect_film_eV": 0.47, "shift_with_the_hole_eV": {"r²SCAN": 0.33, "LAK": 0.27, "HSE06": 0.3}}, {"line": "In 3d of atom 11", "is": "a metal with a share of the trapped electrons", "neighbours": "O at 2.11 and 2.21 Å; nearest metal Zn at 2.66 Å", "from_the_defect_Å": 2.28, "in_the_perfect_film": "O at 2.06, 2.08, 2.08 and 2.09 Å; nearest metal Ga at 3.28 Å", "moved_from_there_Å": 1.0, "s_electrons_gained_in_r²SCAN": 0.3, "initial-state_shift_in_r²SCAN_eV": 0.34, "of_which_the_change_from_the_perfect_film_eV": -0.01, "shift_with_the_hole_eV": {"r²SCAN": -0.12, "LAK": -0.07, "HSE06": -0.1}}], "other_atoms_within_4_Å": {"columns": "the atom (and its neighbours), its distance from the defect in Å, its initial-state shift in r²SCAN, and the change in that from the perfect film, in eV", "rows": ["In 21 (5 O and 1 H, was 6 O) 1.84 -0.23 0.04", "O 76 (In2Ga) 2.84 -0.25 -0.07", "O 101 (InGaZn, was In2Ga) 2.87 -0.07 -0.01", "O 117 (In2Ga) 2.96 -0.40 -0.06", "O 123 (In2Ga) 2.99 0.37 -0.24", "O 82 (GaZn2) 3.02 -0.15 -0.04", "O 73 (In2GaZn) 3.16 0.21 -0.06", "Ga 37 (4 O) 3.19 0.20 -0.13", "Ga 26 (4 O) 3.30 0.01 -0.03", "In 12 (5 O) 3.66 -0.06 -0.04", "O 155 (In2Ga) 3.77 -0.09 -0.12", "O 112 (In2Zn) 3.81 -0.93 -0.23", "O 87 (InGa2) 3.82 0.49 -0.07", "Zn 68 (4 O) 3.86 -1.03 -0.26"]}, "initial-state_shifts_in_r²SCAN_of_the_cell's_95_O": {"mean_change_from_the_perfect_film_of_the_10_within_4_Å_eV": -0.12, "greatest_eV": {"here": 0.7, "at_the_same_sites_in_the_perfect_film": 0.72}, "number_over_+0.8_eV": {"here": 0, "at_the_same_sites_in_the_perfect_film": 0}}, "rough_addition_to_the_shifts_beside_the_defect_if_it_were_alone,_with_no_background_or_free_carriers,_as_a_point_charge_in_the_film's_calculated_static_permittivity_eV": -0.3, "mean_seconds_for_one_hole_on_16_vCPUs,_with_the_last_two_starting_from_r²SCAN's_orbitals": {"the start in PBEsol": 408, "r²SCAN": 726, "LAK": 810, "HSE06": 2826}, "run_times": ["r²SCAN ground state, with core levels and field gradients, in VASP, 2 runs (168 atoms): 527 to 868 s each on 16 vCPUs (AMD EPYC, Intel Xeon).", "single points with a core hole in r²SCAN, then LAK, then HSE06, in VASP, 3 runs (168 atoms): 3,867 to 5,959 s each on 16 vCPUs (Intel Xeon).", "LAK ground state, with core levels and field gradients, in VASP (168 atoms): 1,386 s on 16 vCPUs (AMD EPYC).", "HSE06 ground state, with core levels and field gradients, in VASP (168 atoms): 4,019 s on 16 vCPUs (AMD EPYC)."]}